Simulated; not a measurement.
{"material": "amorphous SiO₂/largely crystalline HfO₂ with an oxide layer of 50% Ac and 50% Ce, at 3.6×10¹⁴ cations/cm²", "family": "thinner and thicker dipole layers between amorphous silica and largely crystalline hafnia", "design": {"dopant": "Ce", "codopant": "Ac", "share": 50, "cations": 4}, "added_cations_1e14_per_cm2": {"Ac": 1.81, "Ce": 1.81}, "method": "Learned potentials made this structure. NEP89 quenched the two films, and PET-MAD relaxed them, and then, with every mass set to 25 u, melted the middle of the stack at 5000 K, held it at 3200 K for 4.5 ps, cooled it to 1400 K in 9 ps and then to 100 K, and relaxed it. r²SCAN at 500 eV (PAW, Γ point, dipole correction) then relaxed it for up to 12 steps, towards 0.12 eV/Å. Atoms tagged 0 stayed where the potentials put them, and those tagged 2 moved as one body. The undoped stacks' and crystalline oxides' values were calculated beforehand in the DFT code, with the same PAW files. A threshold shift is the vacuum step of a blank, which is the same stack with a layer of HfO₂, less this stack's. The blank's layer has as many cations as this one. What HSE06 adds to the blank is taken from a blank with eight. No cell was tested for whether bonds still join the silica to the hafnia.", "check_against_measurements": "At this dose the method failed its check. With La, Al and Y, mean shifts from the blank were 0.165 V off, where predicting no shift gives 0.166, though the three came out in the measured order. From the stack with no layer, which wasn't the check's zero, they were 0.05 V off. The measured values were interpolated or scaled from other doses, and the other elements and quantities are unchecked at this one. No measured shift was compared for Ac. No measured shift was compared for Ce.", "limits": "There is no silicon channel, gate metal or fixed charge, and the layer was put at the interface by hand. The potentials have no explicit long-range electrostatics. PET-MAD's energies favour large dipoles more than r²SCAN's do, so it probably exaggerates differences between layers. The slab's free faces can set its gap. The melt's height is fixed by an assumed volume for each oxide, which the added thickness mostly repeats.", "note": "This is one small glass. Its step scatters from glass to glass by 0.6 to 1.2 V, depending on the layer, so only the mean of many is a prediction. A state's shares are as the DFT code divides it among the atoms, and another division would give other shares.", "zero_of_the_shifts": "The blank only adds HfO₂ to HfO₂, which should shift nothing, yet its vacuum step lies 0.21 ± 0.05 V from that of the stack with no layer, for an unknown cause. So the zero of these shifts is unsure by about that much, and those from the blank were mostly more negative than the measured ones.", "threshold_shift_of_all_cells_V": {"mean": -0.385, "standard_error": 0.079, "cells": 124, "mean_from_the_stack_with_no_layer": -0.179}, "r2SCAN": {"vacuum_step_hafnia_less_silica_eV": -1.216, "slab_gap_eV": 1.419, "highest_filled_state_shares": {"O": 0.95, "Si": 0.04, "Hf": 0.0, "Ac": 0.01, "Ce": 0.0}, "lowest_empty_state_shares": {"O": 0.04, "Si": 0.0, "Hf": 0.0, "Ac": 0.0, "Ce": 0.96}, "threshold_shift_V": 0.156, "largest_force_left_eV_per_angstrom": 0.067, "dopants": {"Ac": {"effective_coordination_number": 5.71, "oxygen_bond_angstrom": 2.559, "share_of_its_oxygens_on_Si": 0.46, "share_of_its_oxygens_on_Hf": 0.77}, "Ce": {"effective_coordination_number": 4.8, "oxygen_bond_angstrom": 2.211, "share_of_its_oxygens_on_Si": 0.5, "share_of_its_oxygens_on_Hf": 0.5}}, "Si_O_Si_bridges": 42, "oxygens_on_one_Si": 12, "O_O_bonds": 0}, "structure_from_the_learned_potentials": {"cell_angstrom": [10.5, 10.5, 28.0], "elements": "O O Si O O O O Si Si O O Si O O O Si O O Si Si Si O O Si O O O Si O O Si Si O O O O O Si Si O O O Si Si O O Si O O Si O O O O O O O O O Si O Si Si O O O O Si Si O O Si Hf O O O Hf Hf O O O Hf O Hf O Hf Hf O O Hf Hf O O O O Hf O O O O Hf Hf O Hf Hf O O O O O O O O O Hf Hf Hf Hf O O O O O Hf O O Hf O O O O Hf O O O Hf Hf O O O Hf O O O Ac Ce O Ce O Ac O O O O O", "tags": "10001011101011000110110111110011001110110101000100010101111001010000100011221212111121222222212221121212211211221112122212211111111212221122122111111111111", "positions_angstrom": [[4.309, 0.407, 14.448], [0.514, 7.755, 7.913], [7.578, 5.099, 5.952], [5.448, 2.96, 7.306], [7.955, 10.03, 10.359], [6.96, 9.418, 5.734], [9.69, 0.602, 14.009], [5.882, 0.477, 14.761], [2.618, 0.572, 9.332], [1.35, 4.02, 5.367], [1.184, 8.989, 11.362], [0.034, 3.964, 6.352], [1.251, 1.391, 9.512], [2.344, 6.811, 12.3], [3.249, 5.728, 5.598], [6.077, 6.374, 8.205], [7.47, 6.648, 5.378], [9.507, 5.851, 9.253], [10.164, 1.61, 9.805], [3.808, 7.034, 6.362], [6.174, 3.059, 10.426], [7.596, 7.595, 11.452], [5.039, 7.69, 5.533], [8.902, 4.408, 9.818], [0.883, 6.904, 18.197], [5.788, 9.805, 15.962], [6.118, 1.408, 10.328], [3.66, 7.602, 12.88], [6.71, 7.757, 7.639], [0.316, 5.029, 7.543], [6.58, 0.006, 9.662], [2.225, 10.106, 12.044], [4.504, 6.445, 7.736], [2.979, 3.756, 7.439], [9.992, 3.232, 9.642], [3.106, 0.167, 10.823], [10.481, 3.058, 13.59], [4.164, 3.02, 8.263], [8.671, 6.417, 11.917], [7.468, 3.672, 9.561], [4.05, 3.232, 5.115], [10.148, 7.072, 11.816], [5.555, 2.891, 5.7], [0.519, 1.618, 13.922], [9.461, 0.794, 8.546], [3.743, 1.508, 8.671], [9.966, 0.881, 7.016], [5.705, 9.127, 10.051], [0.534, 10.145, 6.704], [2.902, 4.169, 5.847], [2.411, 9.718, 8.443], [6.103, 6.422, 9.803], [6.595, 4.036, 5.187], [6.376, 3.409, 11.967], [0.008, 2.388, 6.74], [3.182, 9.179, 12.983], [4.938, 7.434, 11.909], [1.462, 6.519, 9.896], [9.703, 1.148, 11.273], [0.559, 6.25, 8.554], [9.084, 4.483, 5.786], [6.066, 7.715, 10.79], [1.488, 8.949, 7.357], [4.802, 3.631, 9.652], [8.576, 0.774, 6.206], [6.12, 1.372, 5.524], [6.996, 5.216, 7.487], [7.029, 0.372, 6.46], [1.164, 7.333, 11.307], [2.605, 8.134, 6.471], [6.599, 0.377, 8.085], [6.583, 7.89, 6.014], [4.3, 3.748, 18.619], [3.007, 9.086, 19.311], [6.605, 5.563, 22.877], [1.686, 0.315, 21.071], [5.806, 5.642, 16.602], [2.797, 9.062, 21.353], [9.062, 8.465, 14.186], [9.463, 3.814, 20.872], [3.953, 7.328, 14.421], [9.609, 7.236, 18.73], [8.816, 5.472, 19.038], [9.802, 3.668, 18.553], [4.162, 2.065, 22.841], [1.505, 1.643, 17.446], [0.21, 0.312, 22.458], [4.216, 0.316, 20.877], [9.411, 2.065, 22.832], [2.8, 2.065, 21.362], [8.047, 5.563, 21.349], [9.41, 5.568, 22.828], [6.606, 9.058, 22.878], [2.954, 2.106, 19.037], [1.354, 2.063, 22.885], [5.461, 0.31, 22.462], [4.213, 3.812, 20.878], [4.02, 4.604, 16.77], [1.619, 8.713, 15.329], [6.932, 3.811, 21.07], [4.219, 7.502, 18.793], [5.46, 7.31, 22.455], [0.195, 1.883, 19.008], [5.461, 3.811, 22.463], [8.049, 2.062, 21.355], [6.088, 6.884, 18.211], [6.21, 4.143, 17.983], [1.683, 3.813, 21.072], [8.899, 8.018, 16.936], [5.525, 9.297, 18.702], [9.46, 7.312, 20.866], [6.933, 0.312, 21.068], [3.438, 5.573, 19.184], [7.896, 0.259, 17.274], [8.471, 6.701, 15.191], [0.208, 3.813, 22.461], [3.569, 9.246, 15.437], [2.797, 5.565, 21.355], [1.352, 5.566, 22.879], [9.464, 0.317, 20.87], [6.468, 1.892, 15.393], [4.211, 7.31, 20.871], [6.605, 2.059, 22.881], [4.156, 0.255, 18.734], [8.161, 2.124, 19.217], [7.247, 4.889, 15.513], [7.074, 2.294, 17.303], [8.182, 5.981, 13.367], [5.38, 1.828, 18.366], [3.744, 7.733, 16.894], [10.113, 5.83, 15.688], [0.208, 7.312, 22.453], [8.428, 9.011, 19.225], [1.68, 7.313, 21.061], [4.163, 9.061, 22.828], [8.047, 9.062, 21.347], [6.921, 8.784, 17.323], [1.077, 1.41, 15.464], [6.931, 7.312, 21.06], [1.354, 9.06, 22.878], [9.248, 0.401, 18.796], [9.412, 9.064, 22.823], [4.161, 5.566, 22.833], [6.886, 0.131, 13.509], [8.036, 3.414, 13.633], [8.617, 9.988, 12.337], [0.296, 10.375, 17.616], [10.266, 9.581, 15.619], [6.648, 7.382, 15.84], [1.82, 5.919, 16.276], [8.864, 3.089, 16.95], [1.541, 0.762, 12.925], [8.74, 4.888, 11.369], [1.073, 3.692, 17.489], [3.089, 0.237, 17.035]]}, "structure_after_r2SCAN": {"cell_angstrom": [10.5, 10.5, 28.0], "elements": "O O Si O O O O Si Si O O Si O O O Si O O Si Si Si O O Si O O O Si O O Si Si O O O O O Si Si O O O Si Si O O Si O O Si O O O O O O O O O Si O Si Si O O O O Si Si O O Si Hf O O O Hf Hf O O O Hf O Hf O Hf Hf O O Hf Hf O O O O Hf O O O O Hf Hf O Hf Hf O O O O O O O O O Hf Hf Hf Hf O O O O O Hf O O Hf O O O O Hf O O O Hf Hf O O O Hf O O O Ac Ce O Ce O Ac O O O O O", "tags": "10001011101011000110110111110011001110110101000100010101111001010000100011221212111121222222212221121212211211221112122212211111111212221122122111111111111", "positions_angstrom": [[4.531, 0.484, 14.418], [0.514, 7.755, 7.913], [7.578, 5.099, 5.952], [5.448, 2.96, 7.306], [8.027, 10.055, 10.386], [6.96, 9.418, 5.734], [9.78, 0.756, 14.062], [6.1, 0.589, 14.754], [2.632, 0.569, 9.333], [1.35, 4.02, 5.367], [1.337, 8.95, 11.316], [0.034, 3.964, 6.352], [1.263, 1.381, 9.515], [2.528, 6.803, 12.23], [3.249, 5.728, 5.598], [6.077, 6.374, 8.205], [7.47, 6.648, 5.378], [9.52, 5.872, 9.253], [10.185, 1.641, 9.776], [3.808, 7.034, 6.362], [6.206, 3.068, 10.421], [7.739, 7.553, 11.433], [5.039, 7.69, 5.533], [8.918, 4.412, 9.79], [1.215, 7.113, 18.254], [6.058, 9.923, 15.944], [6.17, 1.416, 10.324], [3.805, 7.598, 12.893], [6.71, 7.757, 7.639], [0.316, 5.029, 7.543], [6.645, 0.014, 9.675], [2.347, 10.069, 12.03], [4.504, 6.445, 7.736], [2.979, 3.756, 7.439], [10.018, 3.253, 9.561], [3.175, 0.197, 10.81], [10.719, 3.112, 13.47], [4.164, 3.02, 8.263], [8.84, 6.402, 11.884], [7.49, 3.68, 9.528], [4.05, 3.232, 5.115], [10.318, 7.029, 11.751], [5.555, 2.891, 5.7], [0.676, 1.675, 13.906], [9.461, 0.794, 8.546], [3.743, 1.508, 8.671], [9.966, 0.881, 7.016], [5.81, 9.117, 10.085], [0.534, 10.145, 6.704], [2.902, 4.169, 5.847], [2.411, 9.718, 8.443], [6.142, 6.424, 9.802], [6.595, 4.036, 5.187], [6.442, 3.439, 11.949], [0.008, 2.388, 6.74], [3.35, 9.184, 12.951], [5.129, 7.436, 11.984], [1.55, 6.482, 9.834], [9.73, 1.239, 11.264], [0.559, 6.25, 8.554], [9.084, 4.483, 5.786], [6.196, 7.701, 10.807], [1.488, 8.949, 7.357], [4.824, 3.625, 9.645], [8.576, 0.774, 6.206], [6.12, 1.372, 5.524], [6.996, 5.216, 7.487], [7.029, 0.372, 6.46], [1.328, 7.298, 11.255], [2.605, 8.134, 6.471], [6.599, 0.377, 8.085], [6.583, 7.89, 6.014], [4.655, 3.861, 18.619], [3.386, 9.218, 19.307], [7.032, 5.694, 22.87], [2.113, 0.446, 21.064], [6.103, 5.755, 16.586], [3.224, 9.193, 21.346], [9.361, 8.548, 14.149], [9.89, 3.945, 20.866], [4.054, 7.322, 14.441], [9.924, 7.36, 18.696], [9.163, 5.583, 19.045], [10.148, 3.801, 18.514], [4.59, 2.196, 22.835], [1.829, 1.765, 17.403], [0.638, 0.443, 22.452], [4.643, 0.447, 20.87], [9.839, 2.196, 22.826], [3.227, 2.196, 21.355], [8.474, 5.694, 21.343], [9.837, 5.699, 22.822], [7.034, 9.189, 22.871], [3.307, 2.216, 19.026], [1.781, 2.194, 22.878], [5.889, 0.441, 22.455], [4.641, 3.943, 20.871], [4.346, 4.683, 16.768], [1.871, 8.859, 15.384], [7.36, 3.942, 21.064], [4.587, 7.634, 18.798], [5.888, 7.441, 22.449], [0.542, 2.011, 18.966], [5.888, 3.942, 22.456], [8.476, 2.193, 21.348], [6.441, 7.028, 18.179], [6.541, 4.272, 17.979], [2.111, 3.944, 21.065], [9.179, 8.19, 16.901], [5.875, 9.436, 18.692], [9.888, 7.443, 20.859], [7.36, 0.443, 21.061], [3.807, 5.707, 19.17], [8.231, 0.386, 17.253], [8.764, 6.773, 15.196], [0.636, 3.944, 22.454], [3.807, 9.357, 15.469], [3.224, 5.696, 21.349], [1.78, 5.697, 22.872], [9.892, 0.448, 20.864], [6.708, 1.989, 15.394], [4.638, 7.442, 20.865], [7.033, 2.19, 22.875], [4.5, 0.387, 18.727], [8.519, 2.254, 19.197], [7.527, 4.989, 15.505], [7.408, 2.417, 17.287], [8.524, 6.004, 13.389], [5.74, 1.945, 18.367], [4.091, 7.861, 16.896], [10.365, 6.002, 15.902], [0.635, 7.444, 22.446], [8.803, 9.145, 19.222], [2.107, 7.444, 21.054], [4.59, 9.192, 22.821], [8.474, 9.193, 21.341], [7.219, 8.915, 17.285], [1.312, 1.498, 15.417], [7.358, 7.443, 21.053], [1.782, 9.191, 22.871], [9.592, 0.528, 18.785], [9.84, 9.195, 22.816], [4.589, 5.697, 22.826], [7.082, 0.237, 13.486], [8.218, 3.423, 13.584], [8.778, 10.049, 12.346], [0.605, 10.514, 17.562], [10.487, 9.705, 15.617], [6.945, 7.502, 15.799], [2.177, 6.065, 16.324], [9.191, 3.211, 16.925], [1.581, 0.658, 12.927], [8.804, 4.866, 11.35], [1.422, 3.806, 17.459], [3.406, 0.349, 17.022]]}, "run_times": ["melt and quench of 2 cells with the learned potential PET-MAD, 64 runs (155 atoms): 1,849 to 4,348 s each on 4 vCPUs (AMD EPYC, Intel Xeon).", "r²SCAN relaxation, 128 runs (155 atoms): 403 to 8,822 s each on 16 vCPUs (AMD EPYC, Intel Xeon).", "HSE06 single point, 4 runs (155 atoms): 722 to 1,228 s each on 16 vCPUs (AMD EPYC, Intel Xeon)."]}